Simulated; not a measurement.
{"material": "amorphous Pb₄₈Te₅₂ oxide", "nominal_atomic_percent": {"O": 60.32, "Pb": 19.05, "Te": 20.63}, "how_its_cells_were_made": "The learned potential PET-MAD-S 1.6 cooled 6 melts of about 100 atoms (starting temperature 3400 to 3900 K) at 75 to 86 K/ps, with its pressure corrected to DFT's, to 45% of their starting temperature, and then to 300 K in a few ps. VASP, in r²SCAN+rVV10 without spin, then relaxed each glass's atoms and volume at 0 K. Springs kept the hot anions from pairing. So fast a quench leaves more disorder than a real glass has, and the composition may really crystallise or unmix.", "cell": "Number 1 of 6. One cell's values scatter about the glass's.", "atoms_in_the_cell": {"O": 61, "Pb": 19, "Te": 21}, "structure": {"method": "A learned potential's quench, last relaxed in r²SCAN+rVV10 by our DFT code.", "cubic_cell_side_angstrom": 12.313, "positions_angstrom": {"O": [[3.76, 5.25, 6.62], [7.68, 4.53, 10.46], [7.57, 3.41, 0.66], [11.5, 10.57, 4.95], [0.84, 10.65, 10.38], [9.08, 9.13, 8.01], [10.82, 6.13, 7.14], [1.24, 5.0, 12.22], [2.78, 12.25, 2.03], [7.54, 7.18, 10.43], [0.86, 9.4, 2.84], [10.26, 6.19, 10.25], [0.73, 8.17, 11.68], [2.92, 9.71, 11.61], [12.02, 5.13, 2.65], [3.75, 1.16, 6.44], [7.43, 10.24, 10.07], [1.76, 7.49, 4.77], [0.92, 4.73, 6.55], [8.15, 3.92, 5.86], [6.62, 4.35, 3.04], [9.19, 0.95, 1.32], [4.19, 6.53, 8.94], [0.32, 2.54, 1.64], [3.38, 2.76, 11.08], [9.01, 9.7, 3.81], [4.39, 3.97, 1.15], [10.92, 11.05, 2.2], [5.13, 1.09, 0.26], [5.23, 1.29, 8.78], [4.93, 0.93, 3.42], [5.4, 8.63, 11.3], [12.17, 8.35, 9.2], [6.38, 10.47, 3.94], [0.95, 1.88, 7.04], [10.2, 10.92, 9.79], [10.73, 0.53, 6.89], [2.27, 1.98, 3.89], [11.16, 7.14, 1.01], [5.63, 11.13, 6.96], [6.37, 5.7, 7.45], [8.49, 6.6, 0.68], [2.61, 0.3, 11.67], [10.31, 4.47, 0.34], [4.84, 10.47, 0.87], [5.55, 3.26, 6.82], [2.72, 3.46, 8.3], [9.76, 3.98, 8.74], [3.88, 9.97, 8.84], [4.36, 6.17, 2.87], [7.93, 6.46, 5.22], [8.36, 0.17, 4.15], [2.23, 4.53, 2.75], [0.66, 11.36, 7.43], [3.64, 9.02, 3.11], [10.85, 3.46, 6.46], [11.4, 0.27, 11.93], [8.82, 0.9, 10.88], [4.03, 8.74, 6.32], [6.01, 8.14, 1.52], [9.22, 3.2, 3.11]], "Pb": [[9.08, 2.31, 7.31], [1.09, 6.71, 1.46], [6.22, 11.94, 2.03], [2.92, 1.37, 9.23], [10.38, 0.92, 3.18], [5.63, 7.98, 3.78], [11.96, 0.02, 9.52], [9.93, 5.21, 4.95], [3.28, 4.98, 11.55], [7.67, 8.77, 12.15], [12.04, 3.39, 11.88], [4.64, 11.18, 10.89], [7.01, 2.27, 10.99], [6.66, 5.51, 0.06], [2.39, 7.05, 7.01], [11.17, 8.54, 7.24], [10.8, 8.2, 11.11], [5.87, 8.22, 8.98], [1.18, 11.09, 0.53]], "Te": [[11.04, 9.63, 3.4], [8.62, 5.83, 9.43], [7.94, 10.83, 4.9], [5.54, 1.33, 6.92], [3.19, 0.37, 3.81], [0.64, 3.56, 3.17], [11.48, 4.54, 7.91], [3.88, 10.49, 7.04], [9.98, 5.78, 1.59], [7.52, 2.8, 2.45], [4.23, 4.35, 2.98], [2.15, 9.22, 4.23], [4.35, 8.66, 0.61], [9.62, 12.11, 12.18], [2.2, 3.31, 6.47], [8.63, 10.8, 8.76], [4.76, 4.84, 8.21], [0.09, 0.24, 6.14], [1.58, 8.93, 10.17], [6.71, 5.1, 5.59], [3.36, 1.68, 0.43]]}}, "density": {"method": "The volume that VASP's r²SCAN+rVV10 gave after the learned potential's quench.", "known_error": "It was 4% from the measured density (root mean square) in 45 oxide glasses and dense films.", "g_per_cm3": 6.75}, "thermal_conductivity": {"method": "Calculated by the harmonic theory of Allen and Feldman, in r²SCAN+rVV10 without spin, by our plane-wave PAW DFT code. That relaxed the cell's atoms again at its volume, to 0.003 eV/Å, and found its force constants by perturbation theory, at 500 eV and Γ. They were interpolated to 4×4×4 wavevectors, with the long-ranged forces of the Born charges. A mode's diffusivity sums its couplings to the others by the heat flux, and we gave that sum's delta function a Gaussian's standard deviation of 0.67 meV, which is four spacings of the lower half of the modes. The modes have Bose–Einstein statistics, and the structure is frozen at every temperature. Anharmonicity, the long free paths of sound waves, any electrons' heat and a film's interfaces are left out.", "known_error": "It usually reads low, and it failed its check on films. For about 55 bulk oxide glasses at room temperature, it gave a median 0.8 of the measured value, and 0.65 to 1.1 for eight in ten. About a quarter of those were measured as diffusivities, which we multiplied by our own heat capacities. For 19 oxide and nitride films the median was 0.8 too, but that range was 0.5 to 1.6, and it predicted the changes between one laboratory's films no better than assuming none. In–Zn and In–Ga–Zn oxides read 0.45 to 0.75, and no oxide of Hf or Zr could be checked. Other temperatures are nearly unchecked, and the cold values can be much lower still, as Si₃N₄'s was at 100 K.", "at_300_k_w_per_m_k": 0.351, "along_x_y_and_z_at_300_k_w_per_m_k": [0.404, 0.354, 0.294], "by_temperature_w_per_m_k": {"100 K": 0.225, "150 K": 0.275, "200 K": 0.309, "250 K": 0.333, "300 K": 0.351, "400 K": 0.373, "500 K": 0.385, "600 K": 0.392}}, "dielectric_response": {"method": "Perturbation theory in r²SCAN+rVV10 by our DFT code, on a shifted 2×2×2 mesh, with the ions' part from the harmonic modes at Γ. One soft mode can dominate that part in a cell.", "known_error": "These weren't themselves checked against measurements. In 356 oxide cells both constants were a median 2% above those of a method in VASP, whose static constant erred by about 25% against measured oxides. That one was 1.6 to 1.8 times too high for five of nine films with much La or Zr, and only 0.4 to 0.6 of the four highest measured constants, those of Nb₂O₅, SrTa₂O₆, LaLuO₃ and a bismuth borate.", "electronic_dielectric_constant": 4.56, "static_dielectric_constant": 23.3, "mean_born_charges_e": {"O": -2.23, "Pb": 3.05, "Te": 3.72}}, "run_times": ["r²SCAN+rVV10 relaxation, perturbation theory with a field and Allen–Feldman sums in our DFT code (101 atoms): 1,285 s on 16 vCPUs (AMD EPYC)."]}